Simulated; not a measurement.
{"formula": "C9H8O4", "space_group": "P-1", "property": "effective masses", "method": {"name": "r²SCAN+rVV10 without spin–orbit coupling or phonons, as the bare bands' conductivity masses, averaged over each edge's carriers at 300 K", "program": "The DFT code and BoltzTraP2 26.3.1"}, "notes": ["A carrier's mass is the harmonic mean over directions.", "The distance to the next band is the least at one k-point, among the states within 0.1 eV of the edge.", "Values are capped at 50 mₑ. A heavier mass is only rough, and the interpolation's noise can make it far too light.", "Coordinates of k are in the reciprocal axes of the conventional cell.", "The remaining notes are on the crystal's structure and ground state.", "In a crystal of molecules, the gap in r²SCAN+rVV10 was typically 35 to 45% narrower than by G₀W₀ in our tests."], "values": {"electron_mass_mₑ": 8.7, "electron_masses_by_direction_mₑ": {"at 2° from [110]": 4.6, "at 9° from [1−10]": 9.3, "at 2° from the normal to the ab plane": "over 50"}, "electron_density_of_states_mass_mₑ": 8.1, "effective_density_of_conduction_states_at_300_K_per_cm3": 5.8e+20, "conduction_bottom_at": "zone-boundary point k = (0.5, 0, 0.5)", "distance_to_the_next_conduction_band_eV": 0.0, "hole_mass_mₑ": 15, "hole_masses_by_direction_mₑ": {"at 6° from [1−1−1]": 7.0, "at 19° from [110]": 26, "at 23° from [1−11]": 42}, "hole_density_of_states_mass_mₑ": 15, "effective_density_of_valence_states_at_300_K_per_cm3": 1.4e+21, "valence_top_at": "zone-boundary point k = (0.5, 0, 0.5)", "distance_to_the_next_valence_band_eV": 0.0}, "structure": {"cell": {"a": 6.366, "b": 7.319, "c": 9.21, "alpha": 89.33, "beta": 86.67, "gamma": 67.57}, "sites": [["C", "2i", 0.0313, 0.4101, 0.2411], ["C", "2i", 0.0479, 0.2974, 0.8811], ["C", "2i", 0.1275, 0.7785, 0.3348], ["C", "2i", 0.1748, 0.6567, 0.1918], ["C", "2i", 0.264, 0.8951, 0.3164], ["C", "2i", 0.2595, 0.4323, 0.2121], ["C", "2i", 0.3706, 0.8526, 0.1824], ["C", "2i", 0.3629, 0.7789, 0.7036], ["C", "2i", 0.4252, 0.3483, 0.3267], ["H", "2i", 0.0308, 0.5623, 0.6456], ["H", "2i", 0.0344, 0.2689, 0.204], ["H", "2i", 0.2749, 0.9996, 0.3943], ["H", "2i", 0.244, 0.8373, 0.6193], ["H", "2i", 0.3359, 0.3653, 0.1064], ["H", "2i", 0.3014, 0.8269, 0.8147], ["H", "2i", 0.3647, 0.3949, 0.4384], ["H", "2i", 0.4868, 0.9101, 0.1274], ["O", "2i", 0.0018, 0.2321, 0.565], ["O", "2i", 0.128, 0.4376, 0.8469], ["O", "2i", 0.1453, 0.1575, 0.9554], ["O", "2i", 0.3279, 0.7179, 0.1049]], "relaxed_in": "r²SCAN+rVV10", "starting_structure": "a measured one from the Crystallography Open Database"}, "ground_state": {"method": "r²SCAN+rVV10", "program": "dft", "energy_above_hull_meV_per_atom": 311, "magnetic_order": "none"}, "notes_on_the_results": {"notes": ["Electrons, whose edge lies at the zone-boundary point k = (0.5, 0, 0.5): 4.56 mₑ at 2° from [110], 9.32 at 9° from [1−10] and 57 at 2° from the normal to the ab plane, with a harmonic mean of 8.72. Their density-of-states mass, with all bands and valleys, is 8.07 mₑ. At the edge's own wavevector, the next band lies 0.05 eV higher. Among the states within 0.1 eV of the edge, that vertical distance falls to zero.", "The remaining notes are on the crystal's structure and ground state.", "Its volume ends 6% smaller than in the measured structure from which it began. The calculation leaves out thermal and zero-point expansion."], "on_the_method": {"known_error": "We have no test on crystals of molecules or on bands as narrow as its electrons' and holes', whose masses depend strongly on the functional, and whose real carriers often hop as small polarons."}}, "run_times": {"this_property": ["r²SCAN+rVV10 single point with band energies, 4 runs (42 atoms, 24 k-points): from 6 s (bands at 74 k-points) to 39 s (bands at 320 k-points) on 16 vCPUs, summing to 1.9 min.", "BoltzTraP2, band interpolation and Boltzmann transport (42 atoms, 6 bands, 332 irreducible k-points): 3 s on 4 vCPUs (Intel Xeon).", "Together these used 30 vCPU-minutes."]}}